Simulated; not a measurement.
{"formula": "K4Nb2S11", "space_group": "Pca2_1", "property": "relaxed structure and ground state", "method": {"name": "revPBE", "program": "dft", "in_general": "The crystal is relaxed with density functional theory in a plane-wave PAW code, using revPBE, a GGA functional, with spin. DFT starts from a learned potential's guess (PET-MAD or PET-OMat) where that lies near the starting structure, and from the starting structure too where the guess goes far. A few collinear magnetic orders are tried wherever a moment survives, and the relaxation keeps the starting symmetry unless such an order lowers it. All this is at 0 K, for perfectly ordered crystals, without zero-point energy, spin–orbit coupling, a Hubbard U or long-range dispersion forces."}, "structure": {"cell": {"a": 13.911, "b": 7.786, "c": 19.044}, "sites": [["K", "4a", 0.0404, 0.2275, 0], ["K", "4a", 0.097, 0.1889, 0.2892], ["K", "4a", 0.2216, 0.7843, 0.1427], ["K", "4a", 0.226, 0.6963, 0.8902], ["Nb", "4a", 0.0474, 0.2581, 0.7341], ["Nb", "4a", 0.1115, 0.191, 0.5553], ["S", "4a", 0.0131, 0.4567, 0.6347], ["S", "4a", 0.0082, 0.0338, 0.6432], ["S", "4a", 0.0449, 0.7587, 0.9979], ["S", "4a", 0.0678, 0.3794, 0.4514], ["S", "4a", 0.0942, 0.7467, 0.2921], ["S", "4a", 0.0857, 0.5663, 0.7198], ["S", "4a", 0.1419, 0.024, 0.7886], ["S", "4a", 0.16, 0.2606, 0.8392], ["S", "4a", 0.1734, 0.9619, 0.4984], ["S", "4a", 0.2487, 0.3825, 0.0731], ["S", "4a", 0.2248, 0.216, 0.6573]], "relaxed_in": "revPBE", "starting_structure": "a measured one from the Crystallography Open Database", "before_relaxation": {"space_group": "Pca2_1", "cell": {"a": 13.107, "b": 7.471, "c": 17.966}, "sites": [["K", "4a", 0.0452, 0.2098, 0], ["K", "4a", 0.0868, 0.179, 0.2975], ["K", "4a", 0.2196, 0.805, 0.1467], ["K", "4a", 0.2297, 0.6535, 0.8939], ["Nb", "4a", 0.0589, 0.259, 0.7413], ["Nb", "4a", 0.1165, 0.2082, 0.5527], ["S", "4a", 0.0139, 0.4718, 0.6401], ["S", "4a", 0.019, 0.0261, 0.6455], ["S", "4a", 0.0513, 0.7569, 0.9962], ["S", "4a", 0.0571, 0.4064, 0.4484], ["S", "4a", 0.084, 0.744, 0.3036], ["S", "4a", 0.0963, 0.5806, 0.7279], ["S", "4a", 0.1587, 0.0143, 0.7973], ["S", "4a", 0.179, 0.2597, 0.8488], ["S", "4a", 0.1853, 0.9848, 0.4884], ["S", "4a", 0.2408, 0.4174, 0.0695], ["S", "4a", 0.2427, 0.2385, 0.656]]}}, "values": {"volume_Å3_per_atom": 30.33, "density_g_per_cm3": 2.24, "formation_energy_eV_per_atom": -0.888, "band_gap_eV": 1.5, "least_direct_gap_eV": 1.5, "magnetic_order": "none"}, "measured": ["Measured at 293 K: a = 13.107 Å, b = 7.471 Å and c = 17.966 Å (European Journal of Solid State and Inorganic Chemistry 33, 527, 1996; COD 4030817). The relaxed volume is 17.2% larger. In the measured cell, the relaxed fractional coordinates put the farthest atom 0.33 Å from its measured place. One K atom's nearest neighbours in the measured crystal include S at 3.12 Å, and in the relaxed one those two lie 3.65 Å apart."], "notes_on_the_results": {"notes": ["Relaxed K₄Nb₂S₁₁: space group Pca2_1, 68 atoms in the primitive cell, 30.33 Å³ per atom, 2.24 g/cm³", "Neighbours: K1 and K4 have 7 S at 3.15 to 3.96 Å [more S from 4.14 Å]. K2 has 8 S at 3.44 to 3.85 Å [2 more S at 4.32 to 4.34 Å]. K3 has 9 S at 3.36 to 3.85 Å [1 more S at 4.23 Å]. Nb1 and Nb2 have 7 S (6 at 2.26 to 2.54 and 1 at 2.89 to 2.90 Å) [distorted NbS₇ pentagonal bipyramid]. S1 and S11 have 1 S at 2.09 to 2.10 Å, 2 Nb (1 at 2.49 to 2.51 and 1 at 2.89 to 2.90 Å) and 2 K at 3.45 to 3.77 Å. S2 has 2 Nb at 2.52 Å (90° apart) and 3 K (1 at 3.47, 1 at 3.50 and 1 at 3.59 Å). S3 and S8 have 1 S at 2.09 to 2.10 Å, 1 Nb at 2.47 to 2.54 Å (S–S–Nb 64 to 67°) and 3 K at 3.28 to 3.70 Å. S4 and S6 have 1 S at 2.09 to 2.10 Å, 1 Nb at 2.47 to 2.54 Å (S–S–Nb 63 to 65°) and 3 K (2 at 3.44 to 3.53 and 1 at 3.92 to 3.96 Å). S5 and S9 have 1 Nb at 2.26 Å and 3 K at 3.15 to 3.44 Å. S7 has 1 S at 2.09 Å, 1 Nb at 2.48 Å (S–S–Nb 67°) and 4 K (1 at 3.41, 1 at 3.71 and 2 at 3.85 Å). S10 has 1 S at 2.10 Å, 1 Nb at 2.47 Å (S–S–Nb 66°) and 2 K at 3.42 and 3.43 Å. The shortest Nb–Nb distance is 3.56 Å.", "Formation energy: −0.888 eV per atom, from bcc K (space group Im-3m), bcc Nb (space group Im-3m) and orthorhombic S₈ (space group Fddd).", "Magnetism: no moments survive from a start with parallel spins.", "Band gap (revPBE): 1.50 eV, direct, at the zone-boundary point k = (0, 0.5, 0). The conduction bands are as low at a point near k = (0.34, 0.5, 0), to within 0.01 eV. Here k is in the reciprocal axes of the conventional cell."]}, "run_times": {"this_calculation": ["The learned potential PET-MAD, first guess at the structure, which DFT may not use (68 atoms): 13 s on 4 vCPUs (Intel Xeon).", "revPBE single point, 2 runs (68 atoms): 37 s (6 k-points, spin-polarised) and 40 s (24 k-points) on 16 vCPUs (AMD EPYC).", "revPBE relaxation (68 atoms, 6 k-points, 10 steps): 2.0 min on 16 vCPUs (Intel Xeon).", "revPBE single point with band energies, 3 runs (68 atoms, 6 k-points): from 55 s (bands at 24 k-points) to 3.0 min (bands at 35 k-points) on 16 vCPUs, summing to 5.1 min.", "Together these used 2.2 vCPU-hours."]}}